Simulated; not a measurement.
{"formula": "TlErMgBr6", "space_group": "P-31c", "property": "band gap", "method": {"name": "HSE06, without phonons or spin–orbit coupling, but for the values that name the coupling", "program": "Our DFT code (and our DFT code for the ground state's spin–orbit coupling)", "known_error": "In our tests on ten halides of Tl or Pb, HSE06 without spin–orbit coupling missed the measured gap by 0.3 eV on average, either way."}, "notes": ["Real 4f levels can lie within the gap, and absorb light below it.", "In our tests on five halides of Tl or Pb, HSE06's gap with the coupling was 0.4 to 1.0 eV narrower than the measured one.", "The remaining notes are on the crystal's structure and ground state.", "Er is calculated as trivalent, with its 4f electrons held in the core, so their moment and levels are left out. Its PAW file is pslibrary's, regenerated with an added f projector that was set by agreement with VASP."], "values": {"band_gap_eV": 4.6, "gap_type": "direct", "valence_top_at": "Γ", "conduction_bottom_at": "Γ", "least_direct_gap_eV": 4.6, "band_gap_with_spin_orbit_eV": 4.36, "least_direct_gap_with_spin_orbit_eV": 4.37}, "structure": {"cell": {"a": 7.044, "c": 13.965}, "sites": [["Tl", "2b", 0, 0, 0], ["Er", "2c", "1/3", "2/3", 0.25], ["Mg", "2d", "2/3", "1/3", 0.25], ["Br", "12i", 0.0092, 0.3784, 0.6373]], "relaxed_in": "r²SCAN+rVV10", "starting_structure": "a calculated one from the Alexandria database"}, "ground_state": {"method": "r²SCAN+rVV10", "program": "Our DFT code, and our DFT code for spin–orbit coupling", "energy_above_hull_meV_per_atom": 25, "band_gap_eV": 4.09, "band_gap_with_spin_orbit_eV": 3.84, "magnetic_order_without_4f_moments": "none"}, "notes_on_the_results": {"notes": ["The gap with spin–orbit coupling is HSE06's, less the 0.24 eV that the coupling takes from the gap in r²SCAN+rVV10 on this structure. That is only an estimate. The least direct gap with it is estimated in the same way. HSE06 itself wasn't run with the coupling, which the build that ran it can't add with 4f electrons in the core.", "The remaining notes are on the crystal's structure and ground state.", "The earlier builds can't add it with PAW files that hold 4f electrons in the core. The two runs' gaps are 3.84 eV with the coupling and 4.08 eV without it, and the gap that is given adds that change to the ground state's own."]}, "run_times": {"this_property": ["Our DFT code, HSE06 single point with band energies (18 atoms, 12 k-points, bands at 4 k-points): 2.4 min on 16 vCPUs (Intel Xeon)."]}}